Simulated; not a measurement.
{"formula": "Sr2CrO4Cl", "space_group": "Pbcm", "property": "electric field gradients and quadrupole couplings", "method": {"name": "r²SCAN+U (U = 1 eV on Cr)", "program": "dft", "known_error": "In our tests on 74 crystals, none a known magnet or with a U, 83 quadrupole couplings lay typically 10% from the measured ones, but small ones can be far off, and in four salts with nearly degenerate d orbitals Fe's Mössbauer splittings were mostly 1.6 to 3 times too large."}, "notes": ["The gradients are for atoms at rest. Vzz is the tensor's principal value of largest size. A coupling is the size of eQVzz/h, for the isotope's tabulated quadrupole moment Q (Stone, IAEA, INDC(NDS)-0833, 2021). A site's number counts its element's sites in the structure's order.", "The gradients are those of the magnetic state, whose order, uneven filling of the orbitals or slight distortion can give a site a gradient or an asymmetry that the structure's symmetry forbids. Where it makes a site's atoms differ, the largest is given. An NQR line leaves out the hyperfine field of that order, which would split it.", "The remaining notes are on the crystal's structure and ground state.", "r²SCAN+U can choose the wrong magnetic order, or give one to a crystal that really has none."], "caution": "Some of these results are doubtful; see the notes after them.", "values": {"sites": {"Sr1": {"Vzz_1e21_V_per_m2": 6.76, "asymmetry": 0.04, "isotope": "87Sr", "quadrupole_coupling_size_MHz": 49.8, "highest_NQR_line_MHz": 8.31}, "Sr2": {"Vzz_1e21_V_per_m2": 6.55, "asymmetry": 0.09, "isotope": "87Sr", "quadrupole_coupling_size_MHz": 48.3, "highest_NQR_line_MHz": 8.04}, "Cr": {"Vzz_1e21_V_per_m2": -5.31, "asymmetry": 0.41, "isotope": "53Cr", "quadrupole_coupling_size_MHz": 19.3, "highest_NQR_line_MHz": 9.89}, "Cl": {"Vzz_1e21_V_per_m2": -2.76, "asymmetry": 0.4, "Vzz_axis": "at 80° to its shortest bond (to Sr)", "isotope": "35Cl", "quadrupole_coupling_size_MHz": 5.44, "highest_NQR_line_MHz": 2.79}, "O1": {"Vzz_1e21_V_per_m2": -4.54, "asymmetry": 0.81, "isotope": "17O", "quadrupole_coupling_size_MHz": 2.81, "highest_NQR_line_MHz": 0.766}, "O2": {"Vzz_1e21_V_per_m2": -4.23, "asymmetry": 0.9, "isotope": "17O", "quadrupole_coupling_size_MHz": 2.62, "highest_NQR_line_MHz": 0.704}}}, "structure": {"cell": {"a": 6.515, "b": 7.472, "c": 11.429}, "sites": [["Sr", "4c", 0.1216, 0.25, 0], ["Sr", "4d", 0.3651, 0.534, 0.25], ["Cr", "4c", 0.6238, 0.25, 0], ["Cl", "4d", 0.023, 0.8283, 0.25], ["O", "8e", 0.2175, 0.5773, 0.0327], ["O", "8e", 0.4648, 0.2317, 0.6178]], "relaxed_in": "r²SCAN+U (U = 1 eV on Cr)", "starting_structure": "a calculated one from the Materials Project"}, "ground_state": {"method": "r²SCAN+U", "program": "dft", "energy_above_hull_meV_per_atom": 0, "magnetic_order": "ferromagnetic", "kind_of_order_is_decided_in_this_method": false}, "notes_on_the_results": {"notes": ["By Löwdin's projections, Cl's p orbital along the axis of Vzz holds 1.87 electrons, and the two across it 1.81 each on average. These counts move charge from anions to cations, so they compare only between sites with like neighbours, and to about 0.03 electron. In our tests an imbalance of under 0.2 electron followed the gradient poorly.", "Where the asymmetry is near 1, Vzz's sign and axis say little.", "The remaining notes are on the crystal's structure and ground state.", "The magnetic order is undecided, since the lowest states are too close to rank with confidence.", "The gap depends on the order: in r²SCAN+U and on the same k-points, another state, with opposed spins and no net moment, has a gap that is 0.07 eV wider.", "The electrons with a U may settle in several states, and this is the lowest that a search found in this cell.", "In our tests on oxides of tetravalent or pentavalent Cr, so narrow a gap in r²SCAN with a U was typically a quarter of HSE06's. So it may be several times too narrow, though the only one that we could set against measurement was too wide."]}, "run_times": {"this_property": ["r²SCAN+U single point with electric field gradients (32 atoms, 72 k-points, spin-polarised): 63 s on 16 vCPUs (AMD EPYC).", "r²SCAN+U single point (32 atoms, 72 k-points, spin-polarised): 80 s on 16 vCPUs (AMD EPYC).", "Together these used 38 vCPU-minutes."]}}